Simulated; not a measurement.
{"formula": "Y3CuO6", "space_group": "P-1", "property": "lattice thermal conductivity", "of": {"temperature_K": 300}, "method": {"name": "the phonons' Boltzmann equation by relaxation times, with three-phonon and isotope scattering, and wave-like tunnelling between branches, on forces from r²SCAN", "program": "The DFT code and phono3py 4.13, with our own scripts for the force constants", "known_error": "In our tests near 300 K, some in PBEsol, crystals that were too anharmonic for this method or had imaginary modes came out at 0.3 to 4 times the measured value."}, "notes": ["The crystal is taken as perfectly ordered, and any mixing of its elements on one kind of site, as in a solid solution, would usually lower the conductivity, and greatly if their masses differ widely.", "An element's sites are numbered in the order in which the structure lists them.", "Wavevectors q are in the reciprocal axes of the conventional cell.", "The remaining notes are on the crystal's structure and ground state.", "In our tests on oxides and fluorides of Cu or Ag that is beyond divalent, the gap in r²SCAN was typically 45 to 65% narrower than HSE06's, which may itself be too wide."], "caution": "Some of these results are doubtful; see the notes after them.", "structure": {"cell": {"a": 3.579, "b": 5.394, "c": 6.826, "alpha": 91.11, "beta": 102.29, "gamma": 91.53}, "sites": [["Y", "1a", 0, 0, 0], ["Y", "2i", 0.3908, 0.468, 0.73], ["Cu", "1b", 0, 0, 0.5], ["O", "2i", 0.1236, 0.8049, 0.302], ["O", "2i", 0.1499, 0.2904, 0.388], ["O", "2i", 0.4798, 0.7428, 0.9788]], "relaxed_in": "r²SCAN", "starting_structure": "a calculated one from the Open Quantum Materials Database"}, "values": {"conductivity_W_per_m_K": null}, "ground_state": {"method": "r²SCAN", "program": "dft", "energy_above_hull_meV_per_atom": 20, "magnetic_order": "none"}, "notes_on_the_results": {"notes": ["The conductivity isn't settled, since the fitted force constants give imaginary phonons, among them one of 21i cm⁻¹ at q = (1/2, 0, 1/2) (in the Brillouin zone of P-1), with 81% of its kinetic energy on Y (77% on Y1) and 19% on O, so the crystal may be unstable at 0 K in this method, though the error from the fit or the k-points can be as large in a soft mode.", "With the imaginary modes simply left out, phono3py gives 3.8 W/(m K) at 300 K, as a mean over directions, with principal values from 3.1 to 4.4. That is by relaxation times and tunnelling, and without four-phonon scattering. It may be far off, and counts as no value. In our test in DFT, five real crystals with modes of up to 110i cm⁻¹ came out at 0.3 to 1.9 times their measured conductivities.", "In its harmonic spectrum, by frozen waves, a mode at Γ or on the zone's boundary is too soft, beside the calculation's noise, to be sure of its frequency or that it's real."]}, "run_times": {"this_property": ["Drawing of randomly displaced supercells: 2 s on 4 vCPUs (Intel Xeon).", "r²SCAN single point, 90 runs: from 13 s (30 atoms, 12 k-points) to 33 s (40 atoms, 12 k-points) on 4 vCPUs (AMD EPYC), summing to 34 min.", "r²SCAN single point, 56 runs: from 9 s (50 atoms, 10 k-points) to 28 s (50 atoms, 3×3×3 k-mesh) on 16 vCPUs, summing to 12 min.", "r²SCAN DFPT permittivity and Born charges with their ground state (10 atoms, 192 k-points, further k-points of its own for the field's response): 23 s on 16 vCPUs (AMD EPYC).", "phono3py, harmonic phonons, after a fit of force constants to given forces (10 atoms, 945 q-points): 1.8 min on 16 vCPUs (Intel Xeon).", "phono3py, phonon Boltzmann transport by relaxation times with three-phonon scattering, after a fit of force constants to given forces (10 atoms, 945 q-points): 4.8 min on 16 vCPUs (Intel Xeon).", "Together these used 7.2 vCPU-hours."]}}